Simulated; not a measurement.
{"material": "amorphous Si₇₇N₂₃ at 2.402 g/cm³", "nominal_atomic_percent": {"N": 23.0, "Si": 77.0}, "how_its_cells_were_made": "Learned potentials (NEPs) cooled 6 melts of about 100 atoms (starting temperature 2800 to 3200 K) at 4.9 to 5.5 K/ps, at the stated density. Of several coolings of each, the amorphous one of lowest energy was annealed by the learned potential PET-MAD. The amorphous ones were 5 from NEP89 and 1 from the NEP fitted to PBEsol. VASP, in r²SCAN+rVV10 without spin, then relaxed each glass's atoms at 0 K. Springs hindered gas molecules from forming while it was hot. The density is an input. So fast a quench leaves far more dangling bonds than a real film has, and the composition may really crystallise or unmix.", "cells": 6, "density": {"method": "It's an input.", "g_per_cm3": 2.4}, "pressure": {"method": "The static pressure at that density, in r²SCAN+rVV10 by our DFT code.", "known_error": "It was within 1.5 GPa of VASP's in 19 films. It depends on the quench, and isn't a prediction of a deposited film's stress.", "gpa": -2.1}, "thermal_conductivity": {"method": "Calculated by the harmonic theory of Allen and Feldman, in r²SCAN+rVV10 without spin, by our plane-wave PAW DFT code. That relaxed each cell's atoms again at its volume, to 0.003 eV/Å, and found its force constants by perturbation theory, at 500 eV and the k-point (¼, ¼, ¼). They were interpolated to 4×4×4 wavevectors, with the long-ranged forces of the Born charges. Those forces are left out in cells 1, 2, 4, 5 and 6, where the filled and empty levels at that k-point, which may be a defect's, lie within 0.5 eV, and the levels there are smeared by 0.05 eV. A mode's diffusivity sums its couplings to the others by the heat flux, and we gave that sum's delta function a Gaussian's standard deviation of 1.2 to 1.3 meV, which is four spacings of the lower half of the modes. The modes have Bose–Einstein statistics, and the structure is frozen at every temperature. Anharmonicity, the long free paths of sound waves, any electrons' heat and a film's interfaces are left out.", "known_error": "It failed its check, and can read far too low. For 17 films of silicon nitride, silicon and carbon at room temperature, it gave a median 0.7 of the measured value, and 0.4 to 1.0 for eight in ten. It told them apart no better than one constant does. Hydrogenated silicon came out at a third of the measured value, and a bulk diamond-like carbon at under a tenth. Three carbon films read 0.8 to 1.5 at room temperature, and 0.4 to 0.9 at 100 K.", "numerical_tests": "In tests on ten networks' cells, more k-points moved the value at 300 K by 1% or less, and the Born charges' forces by up to 3%. Twice the atoms raised silicon's by 11%. VASP's force constants, with our own sum, agreed within about 1% in one cell.", "cautions": ["Some of these results are doubtful; see the notes after them."], "at_300_k_w_per_m_k": 0.776, "its_standard_error_over_the_cells": 0.004, "by_cell_at_300_k_w_per_m_k": {"1": 0.787, "2": 0.777, "3": 0.775, "4": 0.783, "5": 0.78, "6": 0.756}, "thermal_diffusivity_at_300_k_mm2_per_s": 0.446, "by_temperature_w_per_m_k": {"100 K": 0.423, "150 K": 0.583, "200 K": 0.679, "250 K": 0.738, "300 K": 0.776, "400 K": 0.82, "500 K": 0.843, "600 K": 0.856}, "notes_on_the_results": {"cautions": ["In every cell, halving or doubling the Gaussian changes the value at 100 K by 14 to 18%."]}}, "minimum_thermal_conductivity": {"method": "Cahill and Pohl's formula, for comparison, with the speeds of sound from Voigt's averages of VASP's r²SCAN+rVV10 elastic constants. For those a learned potential proposed how the ions follow a strain.", "known_error": "For 17 films, the value at 300 K was a median 0.75 of the measured one, and 0.55 to 1.5 for eight in ten. It told them apart no better than one constant does.", "longitudinal_and_transverse_speeds_km_per_s": [8.07, 4.75], "at_300_k_w_per_m_k": 1.2, "at_high_temperature_w_per_m_k": 1.5}, "thermodynamics": {"method": "Our harmonic sums over the same r²SCAN+rVV10 modes of our DFT code, at constant volume.", "known_error": "They weren't checked against measurements. They leave out anharmonicity, expansion, the glass transition and the configurational entropy.", "heat_capacity_j_per_g_k": {"100 K": 0.255, "150 K": 0.423, "200 K": 0.554, "250 K": 0.652, "300 K": 0.724, "400 K": 0.819, "500 K": 0.874, "600 K": 0.909}, "vibrational_entropy_at_300_k_j_per_k_and_mole_of_atoms": 16.7, "zero_point_energy_mev_per_atom": 76.4}, "vibrations": {"method": "Our sums over the same harmonic r²SCAN+rVV10 modes and Allen–Feldman diffusivities of our DFT code, with the cells pooled. A participation ratio is 1 where all atoms share a mode's energy equally.", "known_error": "They weren't checked against measurements. In four cells of various glasses, VASP's wavenumbers agreed within about 5 cm⁻¹ (root mean square). So small a cell describes the lowest band poorly, and overstates a localised mode's participation ratio.", "columns": ["per cent of the modes", "their mean diffusivity in mm²/s", "per cent of the conductivity at 300 K", "their mean participation ratio at Γ", "per cent of the infrared intensity at Γ, by the Born charges of cell 3"], "by_wavenumber_per_cm": {"0 to 100": [2.6, 1.996, 16.2, 0.34, 0.4], "100 to 200": [18.9, 0.627, 35.3, 0.46, 0.7], "200 to 300": [15.0, 0.553, 22.9, 0.5, 1.3], "300 to 400": [17.9, 0.363, 16.1, 0.46, 3.0], "400 to 500": [19.1, 0.176, 7.3, 0.35, 6.4], "500 to 600": [8.6, 0.094, 1.5, 0.2, 5.8], "600 to 700": [3.1, 0.057, 0.3, 0.12, 10.9], "700 to 800": [3.7, 0.029, 0.1, 0.06, 15.4], "800 to 900": [6.1, 0.051, 0.3, 0.09, 40.4], "900 to 1000": [3.9, 0.043, 0.1, 0.08, 12.7], "1000 to 1100": [1.0, 0.017, 0.0, 0.05, 3.0], "1100 to 1200": [0.1, 0.0, 0.0, 0.02, 0.0]}}, "run_times": ["r²SCAN+rVV10 relaxation, perturbation theory and Allen–Feldman sums in our DFT code, 5 runs (97 to 103 atoms): 385 to 700 s each on 16 vCPUs (AMD EPYC).", "r²SCAN+rVV10 relaxation, perturbation theory with a field and Allen–Feldman sums in our DFT code (97 atoms): 809 s on 16 vCPUs (AMD EPYC)."]}